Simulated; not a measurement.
{"material": "amorphous SiO₂/largely crystalline HfO₂ with an oxide layer of 50% Li and 50% Nb", "family": "dipole layers between amorphous silica and largely crystalline hafnia", "design": {"dopant": "Li", "codopant": "Nb", "share": 50}, "added_cations_1e14_per_cm2": {"Li": 3.63, "Nb": 3.63}, "method": "Learned potentials made this structure. NEP89 quenched the two films, and PET-MAD relaxed them, and then, with every mass set to 25 u, melted the middle of the stack at 5000 K, held it at 3200 K for 4.5 ps, cooled it to 1400 K in 9 ps and then to 100 K, and relaxed it. r²SCAN at 500 eV (PAW, Γ point, dipole correction) then relaxed it for up to 12 steps, towards 0.12 eV/Å. Atoms tagged 0 stayed where the potentials put them, and those tagged 2 moved as one body. The undoped stacks' and crystalline oxides' values were calculated beforehand in the DFT code, with the same PAW files. A threshold shift is the vacuum step of a blank, which is the same stack with a layer of HfO₂, less this stack's.", "check_against_measurements": "This method missed its check: for six elements, differences between mean shifts were 0.32 V off, where 0.25 was allowed and predicting no change gives 0.44. That supports a large change's direction, and not its size. The other quantities are unchecked. No measured shift was compared for Li. No measured shift was compared for Nb.", "limits": "There is no silicon channel, gate metal or fixed charge, and the layer was put at the interface by hand. The potentials have no explicit long-range electrostatics. PET-MAD's energies favour large dipoles more than r²SCAN's do, so it probably exaggerates differences between layers. The slab's free faces can set its gap. The melt's height is fixed by an assumed volume for each oxide, which the added thickness mostly repeats.", "note": "This is one small glass. Its step scatters from glass to glass by 0.6 to 1.2 V, depending on the layer, so only the mean of many is a prediction. A state's shares are as the DFT code divides it among the atoms, and another division would give other shares.", "zero_of_the_shifts": "The blank only adds HfO₂ to HfO₂, which should shift nothing, yet its vacuum step lies 0.26 ± 0.05 V from that of the stack with no layer, for an unknown cause. So the zero of these shifts is unsure by about that much, and those from the blank were mostly more negative than the measured ones.", "threshold_shift_of_all_cells_V": {"mean": -0.575, "standard_error": 0.079, "cells": 125, "mean_from_the_stack_with_no_layer": -0.315}, "r2SCAN": {"vacuum_step_hafnia_less_silica_eV": -2.303, "slab_gap_eV": 2.578, "highest_filled_state_shares": {"Si": 0.05, "O": 0.94, "Hf": 0.0, "Nb": 0.0, "Li": 0.02}, "lowest_empty_state_shares": {"Si": 0.02, "O": 0.33, "Hf": 0.05, "Nb": 0.61, "Li": 0.0}, "threshold_shift_V": 0.823, "largest_force_left_eV_per_angstrom": 0.103, "dopants": {"Li": {"effective_coordination_number": 3.11, "oxygen_bond_angstrom": 1.933, "share_of_its_oxygens_on_Si": 0.92, "share_of_its_oxygens_on_Hf": 0.08}, "Nb": {"effective_coordination_number": 4.74, "oxygen_bond_angstrom": 1.924, "share_of_its_oxygens_on_Si": 0.61, "share_of_its_oxygens_on_Hf": 0.28}}, "Si_O_Si_bridges": 39, "oxygens_on_one_Si": 18, "O_O_bonds": 0}, "structure_from_the_learned_potentials": {"cell_angstrom": [10.5, 10.5, 29.0], "elements": "Si O Si O O O O O O Si O O Si O O O Si O O O Si O O O Si O O O O O Si O Si Si Si Si Si Si O O O O O Si Si O O O Si O O Si O Si Si O O Si O Si O O O O Si O O O O O Si O O Hf O O O O O O O O Hf Hf O Hf O O Hf O O O O O O O O O Hf Hf Hf Hf Hf Hf Hf O Hf O O O O O Hf Hf Hf Hf O O O Hf O O O Hf O O O Hf O O O O O Hf Hf O O O O Hf O Hf O O O Nb Li Li O O Li O O O O O O O O Nb Nb Li O Nb", "tags": "00101001100001000111111100000101000011100011011011010110011001000110111021122122111211212121211222121211122111121121221122221122221212211212122111111111111111111111", "positions_angstrom": [[4.132, 8.754, 6.15], [2.688, 8.373, 5.448], [9.593, 9.291, 12.935], [7.721, 10.191, 6.511], [8.477, 8.118, 12.649], [3.812, 10.216, 6.758], [1.936, 1.716, 6.268], [4.146, 2.573, 10.506], [5.13, 8.474, 11.947], [5.612, 3.394, 6.862], [0.353, 2.418, 8.358], [10.269, 0.332, 6.864], [8.254, 7.881, 8.685], [9.563, 2.525, 10.553], [8.756, 3.938, 8.12], [3.432, 5.638, 8.568], [9.342, 2.672, 8.952], [1.682, 1.486, 10.828], [1.555, 5.186, 15.993], [6.745, 1.833, 10.45], [3.768, 8.909, 11.152], [5.927, 4.294, 10.992], [6.188, 3.819, 13.743], [1.478, 6.416, 10.313], [0.407, 1.832, 6.82], [3.043, 1.366, 8.538], [9.001, 9.326, 8.668], [4.945, 4.82, 6.438], [0.233, 7.231, 5.77], [2.529, 8.784, 12.182], [9.237, 6.753, 6.208], [3.542, 7.931, 9.887], [8.638, 3.799, 6.494], [2.546, 6.866, 9.193], [3.883, 5.871, 7.013], [1.753, 7.31, 6.295], [0.836, 5.537, 11.503], [5.981, 4.866, 12.476], [3.779, 10.438, 10.616], [9.83, 2.774, 5.993], [2.514, 5.866, 6.118], [5.71, 3.415, 8.466], [7.302, 5.871, 12.462], [0.517, 2.533, 11.34], [7.04, 8.724, 6.292], [4.679, 5.759, 12.883], [0.366, 8.454, 13.559], [8.46, 1.379, 8.474], [5.71, 2.938, 10.078], [9.859, 10.178, 11.658], [4.424, 7.41, 7.038], [8.362, 6.833, 11.678], [5.634, 8.903, 5.488], [9.374, 7.214, 16.507], [5.718, 3.856, 15.329], [9.16, 6.843, 7.831], [8.917, 5.226, 5.78], [3.189, 1.358, 10.134], [7.99, 7.288, 10.164], [3.354, 1.25, 6.969], [6.888, 8.104, 7.814], [9.782, 6.022, 11.685], [7.098, 3.296, 6.197], [4.581, 2.198, 6.458], [8.854, 0.055, 7.624], [1.052, 4.014, 11.027], [2.179, 3.116, 14.249], [1.863, 7.658, 7.915], [9.266, 6.283, 15.268], [6.238, 7.486, 14.684], [1.181, 1.85, 14.154], [8.114, 7.74, 5.545], [9.107, 1.65, 23.498], [6.745, 1.576, 17.71], [9.227, 8.783, 16.279], [6.298, 1.647, 23.548], [9.108, 5.152, 23.495], [8.025, 10.324, 17.914], [1.368, 3.398, 21.736], [3.863, 8.648, 23.499], [2.647, 6.916, 17.978], [8.001, 5.296, 19.826], [1.556, 8.708, 18.035], [10.402, 10.396, 23.124], [8.014, 1.591, 19.838], [3.972, 3.379, 19.464], [3.858, 1.654, 23.494], [5.594, 7.035, 17.926], [7.735, 1.649, 22.025], [2.715, 1.656, 19.898], [3.899, 6.897, 21.539], [4.049, 9.277, 14.402], [9.113, 8.65, 23.498], [1.848, 0.404, 13.777], [0.03, 5.223, 19.567], [3.855, 5.152, 23.499], [6.297, 5.148, 23.549], [3.892, 3.405, 21.539], [6.813, 5.302, 18.017], [5.152, 6.898, 23.125], [6.654, 8.716, 18.316], [2.486, 5.15, 22.023], [9.262, 3.377, 19.405], [9.446, 6.917, 19.487], [4.09, 6.924, 19.381], [6.618, 3.399, 21.735], [10.404, 6.899, 23.12], [8.003, 8.604, 19.881], [2.654, 10.495, 17.984], [5.264, 8.713, 19.756], [0.105, 0.088, 17.716], [9.144, 3.397, 21.541], [1.458, 5.092, 18.068], [1.378, 1.711, 18.212], [7.734, 5.149, 22.024], [4.13, 10.46, 19.359], [9.147, 10.397, 21.541], [1.048, 5.149, 23.546], [8.139, 1.48, 16.116], [9.356, 10.446, 19.448], [1.047, 1.648, 23.552], [6.304, 8.65, 23.55], [6.621, 10.398, 21.732], [5.147, 3.399, 23.122], [8.171, 6.956, 17.733], [5.223, 1.838, 19.182], [6.623, 6.9, 21.738], [5.155, 10.397, 23.123], [1.371, 10.399, 21.736], [3.897, 10.395, 21.542], [7.682, 3.421, 18.108], [9.147, 6.9, 21.538], [2.689, 3.373, 17.919], [2.49, 8.65, 22.025], [2.484, 1.649, 22.025], [5.519, 10.29, 17.784], [0.152, 3.386, 17.89], [1.374, 6.9, 21.73], [0.038, 1.65, 19.715], [10.398, 3.397, 23.125], [2.785, 8.669, 19.808], [7.739, 8.649, 22.026], [1.054, 8.647, 23.548], [0.054, 8.671, 19.487], [3.031, 7.014, 14.455], [2.185, 9.046, 14.245], [7.526, 6.095, 14.661], [10.406, 6.611, 13.844], [9.122, 10.293, 14.172], [0.124, 6.924, 17.581], [1.232, 10.214, 11.655], [6.677, 4.957, 16.061], [1.398, 5.592, 13.019], [5.708, 2.534, 16.264], [0.42, 1.521, 15.577], [4.219, 4.509, 15.354], [1.612, 8.918, 16.007], [2.742, 5.164, 19.858], [0.194, 2.231, 12.894], [9.416, 0.23, 15.972], [4.82, 7.634, 13.674], [8.237, 0.896, 10.981], [5.213, 4.937, 19.177], [2.599, 5.034, 14.542]]}, "structure_after_r2SCAN": {"cell_angstrom": [10.5, 10.5, 29.0], "elements": "Si O Si O O O O O O Si O O Si O O O Si O O O Si O O O Si O O O O O Si O Si Si Si Si Si Si O O O O O Si Si O O O Si O O Si O Si Si O O Si O Si O O O O Si O O O O O Si O O Hf O O O O O O O O Hf Hf O Hf O O Hf O O O O O O O O O Hf Hf Hf Hf Hf Hf Hf O Hf O O O O O Hf Hf Hf Hf O O O Hf O O O Hf O O O Hf O O O O O Hf Hf O O O O Hf O Hf O O O Nb Li Li O O Li O O O O O O O O Nb Nb Li O Nb", "tags": "00101001100001000111111100000101000011100011011011010110011001000110111021122122111211212121211222121211122111121121221122221122221212211212122111111111111111111111", "positions_angstrom": [[4.132, 8.754, 6.15], [2.688, 8.373, 5.448], [9.588, 9.562, 12.829], [7.721, 10.191, 6.511], [8.517, 8.327, 12.589], [3.812, 10.216, 6.758], [1.936, 1.716, 6.268], [4.178, 2.652, 10.514], [5.185, 8.63, 11.855], [5.612, 3.394, 6.862], [0.353, 2.418, 8.358], [10.269, 0.332, 6.864], [8.254, 7.881, 8.685], [9.591, 2.589, 10.549], [8.756, 3.938, 8.12], [3.432, 5.638, 8.568], [9.342, 2.672, 8.952], [1.718, 1.592, 10.827], [1.48, 5.623, 15.799], [6.835, 2.111, 10.541], [3.802, 8.998, 11.069], [5.814, 4.543, 10.908], [6.072, 4.025, 13.611], [1.396, 6.518, 10.251], [0.407, 1.832, 6.82], [3.043, 1.366, 8.538], [9.001, 9.326, 8.668], [4.945, 4.82, 6.438], [0.233, 7.231, 5.77], [2.554, 8.96, 12.103], [9.237, 6.753, 6.208], [3.551, 7.931, 9.887], [8.638, 3.799, 6.494], [2.546, 6.866, 9.193], [3.883, 5.871, 7.013], [1.753, 7.31, 6.295], [0.794, 5.657, 11.458], [5.897, 5.114, 12.388], [3.825, 10.515, 10.531], [9.83, 2.774, 5.993], [2.514, 5.866, 6.118], [5.71, 3.415, 8.466], [7.242, 6.092, 12.457], [0.542, 2.636, 11.316], [7.04, 8.724, 6.292], [4.625, 6.028, 12.854], [0.388, 8.799, 13.462], [8.46, 1.379, 8.474], [5.723, 3.099, 10.091], [9.841, 10.382, 11.506], [4.424, 7.41, 7.038], [8.358, 6.994, 11.685], [5.634, 8.903, 5.488], [9.295, 7.622, 16.297], [5.677, 4.176, 15.191], [9.16, 6.843, 7.831], [8.917, 5.226, 5.78], [3.222, 1.449, 10.117], [7.966, 7.334, 10.164], [3.354, 1.25, 6.969], [6.888, 8.104, 7.814], [9.755, 6.147, 11.72], [7.098, 3.296, 6.197], [4.581, 2.198, 6.458], [8.854, 0.055, 7.624], [1.031, 4.136, 11.006], [2.252, 3.452, 14.19], [1.863, 7.658, 7.915], [9.244, 6.637, 15.098], [6.285, 7.82, 14.65], [1.287, 2.173, 14.117], [8.114, 7.74, 5.545], [8.978, 2.121, 23.247], [6.707, 1.989, 17.55], [9.163, 9.18, 16.046], [6.169, 2.119, 23.297], [8.979, 5.624, 23.245], [7.955, 10.714, 17.651], [1.239, 3.87, 21.486], [3.734, 9.12, 23.248], [2.55, 7.37, 17.768], [7.857, 5.783, 19.596], [1.444, 9.169, 17.856], [10.273, 10.868, 22.874], [7.884, 2.007, 19.583], [3.846, 3.82, 19.214], [3.729, 2.126, 23.243], [5.488, 7.471, 17.684], [7.607, 2.121, 21.774], [2.584, 2.122, 19.642], [3.77, 7.369, 21.288], [4.118, 9.602, 14.267], [8.985, 9.122, 23.248], [1.975, 0.737, 13.768], [-0.101, 5.664, 19.357], [3.726, 5.624, 23.249], [6.168, 5.619, 23.298], [3.764, 3.877, 21.288], [6.705, 5.742, 17.791], [5.023, 7.37, 22.874], [6.526, 9.151, 18.066], [2.358, 5.622, 21.772], [9.184, 3.841, 19.153], [9.32, 7.364, 19.254], [3.988, 7.361, 19.133], [6.489, 3.871, 21.484], [10.276, 7.37, 22.87], [7.863, 9.055, 19.638], [2.567, 10.956, 17.735], [5.134, 9.159, 19.502], [0.03, 0.436, 17.527], [9.015, 3.869, 21.29], [1.347, 5.549, 17.851], [1.259, 2.166, 17.869], [7.606, 5.621, 21.774], [4.019, 10.936, 19.113], [9.018, 10.869, 21.29], [0.92, 5.621, 23.295], [8.178, 1.944, 15.968], [9.252, 10.872, 19.212], [0.919, 2.119, 23.301], [6.176, 9.122, 23.3], [6.493, 10.87, 21.482], [5.019, 3.871, 22.872], [8.071, 7.38, 17.487], [5.117, 2.294, 18.975], [6.494, 7.372, 21.487], [5.026, 10.869, 22.872], [1.242, 10.871, 21.486], [3.769, 10.867, 21.291], [7.586, 3.873, 17.924], [9.019, 7.372, 21.288], [2.576, 3.824, 17.666], [2.362, 9.122, 21.774], [2.355, 2.121, 21.775], [5.437, 10.755, 17.578], [0.042, 3.873, 17.631], [1.245, 7.372, 21.48], [-0.093, 2.105, 19.395], [10.269, 3.869, 22.874], [2.664, 9.146, 19.586], [7.611, 9.121, 21.775], [0.926, 9.119, 23.297], [-0.073, 9.105, 19.315], [3.061, 7.362, 14.391], [2.238, 9.373, 14.122], [7.531, 6.38, 14.494], [10.473, 6.917, 13.75], [9.096, 10.67, 13.977], [0.028, 7.368, 17.398], [1.17, 10.194, 11.299], [6.672, 5.282, 15.857], [1.454, 5.851, 12.912], [5.65, 2.861, 16.113], [0.516, 1.876, 15.556], [4.214, 4.888, 15.324], [1.584, 9.278, 15.85], [2.617, 5.611, 19.622], [0.241, 2.44, 12.89], [9.371, 0.62, 15.782], [4.868, 7.933, 13.629], [8.251, 1.098, 11.019], [5.082, 5.386, 18.926], [2.634, 5.399, 14.44]]}, "run_times": ["melt and quench of 2 cells with the learned potential PET-MAD, 64 runs (164 atoms): 2,127 to 5,883 s each on 4 vCPUs (AMD EPYC, Intel Xeon).", "r²SCAN relaxation, 125 runs (164 atoms): 100 to 627 s each on 16 vCPUs (AMD EPYC, Intel Xeon).", "HSE06 single point, 4 runs (164 atoms): 667 to 823 s each on 16 vCPUs (AMD EPYC, Intel Xeon)."]}